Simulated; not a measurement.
{"formula": "VNiPd2", "space_group": "I4/mmm", "property": "altermagnetism and spin splitting", "method": {"name": "r²SCAN", "program": "dft", "known_error": "Its classing of a given order agreed with a second analysis for all 137 antiferromagnets in our tests, so it is as sure as the calculated order and structure."}, "notes": ["These values belong to the calculated collinear order, which may well not be the real one, and another order would have others.", "The remaining notes are on the crystal's structure and ground state.", "r²SCAN can give a metal moments that are too large, or that the real one lacks, and can choose the wrong order."], "values": {"is_altermagnet": false, "largest_spin_moment_within_a_sphere_μB": 1.29}, "structure": {"cell": {"a": 3.771, "c": 7.507}, "sites": [["V", "2a", 0, 0, 0], ["Ni", "2b", 0, 0, 0.5], ["Pd", "4d", 0, 0.5, 0.25]], "relaxed_in": "r²SCAN", "starting_structure": "a calculated one from the Alexandria database"}, "ground_state": {"method": "r²SCAN", "program": "dft", "energy_above_hull_meV_per_atom": 54, "magnetic_order": "antiferromagnetic"}, "notes_on_the_results": {"notes": ["In the calculated order, spins are opposed in all of the V–V pairs at 3.77 Å and in half at 4.60 Å. The real crystal's pattern can be another.", "It isn't an altermagnet, since a translation takes one spin's atoms to the other's, which makes the two spins' bands the same at every k-point. None of the orders that were searched is one.", "The remaining notes are on the crystal's structure and ground state.", "The crystal's relaxation began in space group Cmcm with 8 atoms in the primitive cell, and ended within 0.03 Å of the higher symmetry of space group I4/mmm."]}}